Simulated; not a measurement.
{"formula": "Rb3Y2NpTe6", "space_group": "C2/m", "property": "Bader charges", "method": {"name": "r²SCAN+rVV10, with Bader's analysis of the density", "program": "our DFT code", "known_error": "In our tests on over 100 crystals, our DFT code's and VASP's mean charges of an element differed by 0.01 e in the median, and by about 0.3 e at most, in perchlorates, where our DFT code's match a calculation with all the electrons."}, "notes": ["A Bader charge is not an oxidation state: in a salt it's usually smaller, and in an alloy it also counts how the atoms share the space.", "Our own script averages the atoms' charges, and gives any maximum of the density on a bond between two like atoms of a non-metal or metalloid to those atoms.", "The values leave out spin–orbit coupling.", "The remaining notes are on the crystal's structure and ground state.", "A partly filled 5f shell has several states in r²SCAN, and a calculation can end in one that is up to 0.1 eV per atom above the lowest, with another gap and another ranking of the magnetic orders.", "The ground state's moments on neptunium are the spins alone, without the orbital moments that spin–orbit coupling brings. The real moments on neptunium, and their order, may be quite different, or they may vanish.", "With moments on an open 5f shell, the gap in r²SCAN+rVV10 was typically one to two thirds of HSE06's in our tests, both without spin–orbit coupling, which may narrow them.", "With spin–orbit coupling a gap in r²SCAN+rVV10 is usually too narrow, so it needn't be nearer the real one than the gap without.", "r²SCAN+rVV10 can choose the wrong magnetic order, or give one to a crystal that really has none."], "caution": "The crystal's structure or ground state is in some doubt; see the notes after the results.", "values": {"mean_charges_e": {"Rb": 0.78, "Y": 1.89, "Np": 1.69, "Te": -1.3}, "mean_basin_volumes_Å3": {"Rb": 29.7, "Y": 16.8, "Np": 24.0, "Te": 50.5}}, "structure": {"cell": {"a": 7.859, "b": 13.571, "c": 8.826, "beta": 107.15}, "sites": [["Rb", "2a", 0, 0, 0], ["Rb", "4g", 0, 0.3352, 0], ["Y", "4h", 0, 0.1667, 0.5], ["Np", "2d", 0, 0.5, 0.5], ["Te", "4i", 0.2277, 0, 0.7028], ["Te", "8j", 0.2383, 0.3305, 0.7039]], "relaxed_in": "r²SCAN+rVV10", "starting_structure": "a calculated one from the Alexandria database"}, "ground_state": {"method": "r²SCAN+rVV10", "program": "our DFT code", "energy_above_hull_meV_per_atom": 2, "magnetic_order": "ferromagnetic", "kind_of_order_is_decided_in_this_method": false}, "notes_on_the_results": {"notes": ["The remaining notes are on the crystal's structure and ground state.", "The magnetic order is undecided, since the lowest states are too close to rank with confidence.", "The gap depends on the order: in r²SCAN+rVV10 and on the same k-points, another state, with opposed spins and no net moment, has a gap that is 0.10 eV wider.", "The magnetic order is in doubt, since the runs that ranked the orders may have filled the orbitals differently."]}, "run_times": {"this_property": ["Our DFT code, r²SCAN+rVV10 single point with Bader charges (12 atoms, 100 k-points, spin-polarised): 73 s on 16 vCPUs (AMD EPYC)."]}}